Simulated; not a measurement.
{"formula": "TmIr3B2", "space_group": "P6/mmm", "property": "Seebeck coefficient against doping and temperature", "of": {"carriers": "holes"}, "method": {"name": "Boltzmann equation at a constant relaxation time, on HSE06's bands without spin–orbit coupling, as our own script fitted them to its levels and r²SCAN's", "program": "Our DFT code and BoltzTraP2 26.3.1", "known_error": "In our tests on five undoped semimetals at 300 K, it had the wrong sign in two, and missed the measured coefficients by 8 to 79 μV/K, while it gave another, Fe₂VAl, a false gap of about 1 eV. In later tests with our DFT code on ScAs and WSi₂, whose bands overlap by over 1 eV, it had the right signs, and missed their small coefficients by up to 7 μV/K. Our only test on a doped crystal whose bands overlap by over 0.1 eV in r²SCAN was Cu₃SbSe₄, which is really a semiconductor, and there it missed measured coefficients by up to 370 μV/K. Those tests were with spin–orbit coupling."}, "notes": ["Each mass is that of one parabolic band with as many holes and the same conductivity or Seebeck coefficient. Those are of the holes alone, and count the undoped crystal's own among them.", "The values without an axis are for grains of all orientations side by side.", "While one sign of carrier conducts, the coefficient depends on how the relaxation time changes with energy, and not on its length. The second set of values has scattering in proportion to the density of states, which in doped crystals missed measurements by more, nearly always falling short, and sometimes had the wrong sign. Among undoped semimetals it had the measured sign in CoSi, NbP, NbAs, TaAs and ScAs, but on r²SCAN's bands not in Fe₂VAl.", "Doping only moves the Fermi level in the static crystal's bands, which is crude at 10²¹ per cm³. Phonon drag and polarons are left out, and whether the crystal can be so doped or so heated isn't calculated.", "The remaining notes are on the crystal's structure and ground state.", "Tm is calculated as trivalent, with its 4f electrons held in the core, so their moment and levels are left out. Its PAW file is pslibrary's, regenerated with an added f projector that was set by agreement with VASP.", "The ground state's values with spin–orbit coupling are our DFT code's without it, plus the changes that VASP finds in r²SCAN, since our DFT code can't add it with our PAW files that hold 4f electrons in the core."], "caution": "Some of these results are doubtful; see the notes after them.", "values": {"net_doping_per_cm3": [1e+18, 1e+19, 1e+20, 1e+21], "seebeck_coefficient_microvolt_per_K": {"300 K": [-6, -6, -6, -6], "600 K": [-12, -12, -12, -12], "900 K": [-17, -17, -17, -16]}, "seebeck_coefficient_with_scattering_by_density_of_states_microvolt_per_K": {"300 K": [-16, -16, -17, -15], "600 K": [-22, -22, -23, -22], "900 K": [-25, -25, -25, -26]}, "seebeck_coefficient_by_axis_microvolt_per_K": {"a": {"300 K": [-6, -6, -7, -11], "600 K": [-12, -12, -12, -18], "900 K": [-16, -17, -17, -23]}, "c": {"300 K": [-7, -6, -6, -3], "600 K": [-12, -12, -12, -7], "900 K": [-17, -17, -17, -11]}}, "conductivity_over_relaxation_time_1e18_per_ohm_m_s": {"300 K": [390, 390, 390, 370], "600 K": [390, 390, 390, 370], "900 K": [390, 390, 390, 380]}, "conductivity_over_relaxation_time_by_axis_1e18_per_ohm_m_s": {"a": {"300 K": [270, 270, 270, 250], "600 K": [260, 260, 260, 250], "900 K": [260, 260, 250, 240]}, "c": {"300 K": [630, 630, 630, 610], "600 K": [650, 650, 640, 620], "900 K": [670, 670, 670, 640]}}, "undoped_seebeck_coefficient_microvolt_per_K": {"300 K": -6, "600 K": -12, "900 K": -17}, "undoped_seebeck_coefficient_with_scattering_by_density_of_states_microvolt_per_K": {"300 K": -16, "600 K": -22, "900 K": -25}, "undoped_seebeck_coefficient_by_axis_microvolt_per_K": {"a": {"300 K": -6, "600 K": -12, "900 K": -16}, "c": {"300 K": -7, "600 K": -12, "900 K": -17}}, "undoped_conductivity_over_relaxation_time_1e18_per_ohm_m_s": {"300 K": 390, "600 K": 390, "900 K": 390}, "undoped_conductivity_over_relaxation_time_by_axis_1e18_per_ohm_m_s": {"a": {"300 K": 270, "600 K": 260, "900 K": 260}, "c": {"300 K": 630, "600 K": 650, "900 K": 670}}, "undoped_carriers_of_each_sign_per_cm3": {"300 K": 2.2e+21, "600 K": 2.2e+21, "900 K": 2.3e+21}, "fermi_level_below_the_valence_band_top_eV": {"300 K": [0.71, 0.71, 0.71, 0.77], "600 K": [0.7, 0.7, 0.71, 0.77], "900 K": [0.7, 0.7, 0.71, 0.76]}, "conductivity_mass_in_electron_masses": {"300 K": [0.3, 0.3, 0.3, 0.34], "600 K": [0.31, 0.31, 0.31, 0.35], "900 K": [0.33, 0.33, 0.33, 0.37]}, "seebeck_mass_in_electron_masses": {"300 K": [0.65, 0.65, 0.64, 0.59], "600 K": [0.64, 0.64, 0.63, 0.6], "900 K": [0.64, 0.64, 0.64, 0.63]}, "overlap_of_these_bands_eV": 1.58}, "structure": {"cell": {"a": 5.42, "c": 3.112}, "sites": [["Tm", "1a", 0, 0, 0], ["Ir", "3g", 0.5, 0, 0.5], ["B", "2c", "1/3", "2/3", 0]], "relaxed_in": "r²SCAN", "starting_structure": "a calculated one from the Materials Project"}, "ground_state": {"method": "r²SCAN", "program": "our DFT code", "energy_above_hull_meV_per_atom": 5, "magnetic_order_without_4f_moments": "none"}, "notes_on_the_results": {"notes": ["The bands are r²SCAN's, corrected by a fit to HSE06's own levels at 104 k-points. Near the edges the fit misses a point that is left out of it by about 21 meV, on average.", "The bands have an overlap of 1.58 eV, against an overlap of 1.53 eV in r²SCAN. A narrow gap or an overlap can change much with the method, and these results with it. The 4f electrons of Tm are held in the core. That leaves out their moments, which would scatter the carriers, and their levels, which may lie in the gap and trap them.", "Within 0.3 eV of their top, the valence bands have maxima at a point near k = (0.48, 0.04, 0.32) (6 valleys). Here k is in the reciprocal axes of the conventional cell. Near the valence band's top the fit misses one of HSE06's own levels by 32 meV, so a valley there may be only the fit's, and the holes' masses and coefficients may be well off. Valleys with a barrier of under 15 meV between them count as one.", "These bands leave out spin–orbit coupling, which our DFT code can't give with the PAW files that we made to hold 4f in the core. It would change the coefficient wherever it splits or moves a band's edge. In VASP's r²SCAN, the bands have an overlap of 1.44 eV with it, and an overlap of 1.30 eV without.", "BoltzTraP2 interpolated the bands from 781 k-points that symmetry leaves distinct, and misses further points in and around the overlap by about 10 meV.", "If the real crystal has a gap, even HSE06 may leave it too narrow or closed, since the structure was relaxed without one, which can move the bonds that set it.", "The undoped crystal's own electrons and holes change the coefficient by 10 μV/K or more up to 10²¹ per cm³ at 300 K, up to 10²¹ at 600 K and up to 10²¹ at 900 K, and the second set's often at heavier doping and lower temperature too. Those values, of which some even have their sign reversed, hang on the overlap, and on giving electrons and holes the same relaxation time.", "The undoped values hang on the overlap, and the coefficient above all on the assumption that electrons and holes have the same relaxation time.", "No doping that was calculated gives the coefficient the carriers' own sign, so they have no power factor."]}, "run_times": {"this_property": ["Our DFT code, r²SCAN single point with band energies, 8 runs (6 atoms, 832 k-points): from 9 s (bands at 8 k-points) to 19 s (bands at 269 k-points) on 4 vCPUs (AMD EPYC), summing to 1.7 min.", "Gaussian-process model of a hybrid's correction to the bands, 5 runs: 1 to 2 s each on 4 vCPUs (Intel Xeon), summing to 8 s.", "Our DFT code, HSE06 single point with band energies, 4 runs (6 atoms, 112 k-points, light settings): from 94 s (bands at 28 k-points) to 1.9 min (bands at 20 k-points) on 16 vCPUs (AMD EPYC), summing to 6.9 min.", "BoltzTraP2, band interpolation and Boltzmann transport (6 atoms, 11 bands, 781 irreducible k-points): 51 s on 4 vCPUs (Intel Xeon).", "BoltzTraP2, band interpolation and search for valleys (6 atoms, 11 bands, 781 irreducible k-points): 41 s on 4 vCPUs (Intel Xeon).", "Together these used 2.1 vCPU-hours."]}}